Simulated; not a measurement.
{"formula": "WMo2Se4S2", "space_group": "P3m1", "property": "spin–orbit splittings at the band edges", "method": {"name": "r²SCAN with spin–orbit coupling", "program": "dft", "known_error": "In our tests on 11 semiconductors with no atom heavier than tellurium, r²SCAN's split-off energies were typically 5% under the measured ones (in Carrier and Wei, arXiv:cond-mat/0403409), while its gaps are usually too narrow, and its spin splittings have had only one test against measurement (Sakano et al., arXiv:1205.3005)."}, "notes": ["The bands, and so the gap, were made self-consistent with spin–orbit coupling, with no atom moved."], "caution": "The crystal's structure or ground state is in some doubt; see the notes after the results.", "values": {"r²SCAN_gap_without_the_coupling_eV": 0.84, "r²SCAN_gap_with_the_coupling_eV": 0.8, "valence_top_at": "A", "conduction_bottom_at": "H", "valence_spin_splitting_meV": 0, "valence_spin_splitting_coefficient_α_eV_Å": "under 0.05", "conduction_spin_splitting_meV": 18}, "structure": {"cell": {"a": 3.255, "c": 19.965}, "sites": [["W", "1a", 0, 0, 0], ["Mo", "1a", 0, 0, 0.3498], ["Mo", "1b", "1/3", "2/3", 0.6801], ["Se", "1a", 0, 0, 0.5962], ["Se", "1a", 0, 0, 0.7639], ["Se", "1b", "1/3", "2/3", 0.2659], ["Se", "1b", "1/3", "2/3", 0.4337], ["S", "1b", "1/3", "2/3", 0.0769], ["S", "1b", "1/3", "2/3", 0.9231]], "relaxed_in": "r²SCAN+rVV10", "starting_structure": "a calculated one from the Alexandria database"}, "ground_state": {"method": "r²SCAN+rVV10", "program": "dft", "energy_above_hull_meV_per_atom": 21, "magnetic_order": "none"}, "notes_on_the_results": {"notes": ["Without the coupling, neither edge is a threefold level that lies clear of the other bands, so no split-off energy is given.", "Spins at the valence edge: the band's two branches lie within 1 meV of each other. Near A they have no splitting that is linear in k, or one with a coefficient under 0.05 eV Å. The fit gives about 0.042, which is too small to be resolved here.", "Spins at the conduction edge: the band's two branches lie 18 meV apart, with their spins along [0 0 1]. The edge is a valley away from the k-points at which time reversal makes them meet, so it has no linear coefficient.", "The remaining notes are on the crystal's structure and ground state.", "At its size, the gap in r²SCAN+rVV10 is typically 20 to 40% too narrow, by our tests, and can be under half the real one."]}, "run_times": {"this_property": ["r²SCAN single point, 2 runs (9 atoms): 11 s (98 k-points) and 17 s (288 k-points) on 4 vCPUs (AMD EPYC).", "r²SCAN single point with band energies, 2 runs (9 atoms, 144 k-points): 12 s (bands at 21 k-points) and 30 s (bands at 105 k-points) on 4 vCPUs (AMD EPYC).", "r²SCAN+SOC single point with band energies (9 atoms, 144 k-points, with a search for the band edges over many further k-points): 39 s on 16 vCPUs (AMD EPYC).", "Together these used 15 vCPU-minutes."]}}